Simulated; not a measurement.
{"formula": "Zn4Se3S", "space_group": "R3m", "property": "doping limits", "method": {"name": "r²SCAN supercells of the charged native defects, at one k-point, corrected for their size, and set against HSE06's band edges", "program": "VASP 6.6.1, with our DFT code for the band edges and the permittivity, and pydefect 0.10.1 for the correction", "known_error": "Where two crystals' limits differed by 0.75 eV or more, the one with the lower value had reached the higher measured carrier density in 26 of 26 p-type pairs, mostly against three oxides, and 36 of 47 n-type ones, and in wide gaps the limits can be too hopeful by 0.7 eV or more."}, "notes": ["The limits are from vacancies of Zn, Se and S; interstitial Zn, Se and S; the antisites S on Zn, Se on Zn, Zn on S and Zn on Se. Of the sites of Zn, only three were calculated. Net charges are in brackets, with any spin. With its electrons paired, each is taken at its usual charges, or, if it has none, at growing charges of both signs, up to one that is too great for it, and beyond 4 only as far as its ions' full charges lead. Unpaired electrons are tried where one of those states has a level for them. A listed state needn't be the defect's stable one anywhere in the gap, and at a high charge may include carriers that the host traps beside it. The supercell has 56 atoms, and its images lie 10.5 Å apart. There, at one mean-value k-point, away from Γ, VASP relaxed 82 defect structures with PBEsol, and then, with r²SCAN, each defect's best at each charge that it held. A relaxation stops, often at its first step in the second functional, once it is predicted to gain under 4 meV more in the first or 8 meV in the second, and that gain is counted. One that runs out of steps may have up to 50 meV left. The size correction (after Kumagai and Oba) uses a static permittivity of 9.2 to 9.3 by axis.", "A limit is the Fermi level at which the first of these native defects costs nothing, and says nothing of whether a dopant dissolves or is shallow.", "The remaining notes are on the crystal's structure and ground state.", "The gap in r²SCAN is typically 20 to 30% too narrow, by our tests."], "caution": "Some of these results are doubtful; see the notes after them.", "values": {"host_band_gap_eV": 2.47, "p_type_limit_above_valence_band_eV": -0.51, "n_type_limit_below_conduction_band_eV": -0.09, "growth_for_these_limits": "the best for each doping"}, "structure": {"cell": {"a": 3.957, "c": 38.791}, "sites": [["Zn", "3a", 0, 0, 0], ["Zn", "3a", 0, 0, 0.2482], ["Zn", "3a", 0, 0, 0.4966], ["Zn", "3a", 0, 0, 0.7448], ["Se", "3a", 0, 0, 0.3114], ["Se", "3a", 0, 0, 0.5598], ["Se", "3a", 0, 0, 0.8081], ["S", "3a", 0, 0, 0.0602]], "relaxed_in": "r²SCAN", "starting_structure": "a calculated one from the Alexandria database"}, "ground_state": {"method": "r²SCAN", "program": "our DFT code", "energy_above_hull_meV_per_atom": 9, "magnetic_order": "none"}, "notes_on_the_results": {"notes": ["Aligned by the mean electrostatic potential, HSE06's valence-band top lies 0.35 eV below r²SCAN's, and its conduction-band bottom 0.22 eV above r²SCAN's, whose gap is 1.91 eV with the supercell's settings. The chemical potentials are bounded by the crystal's competing phases, calculated in our DFT code with r²SCAN at 0 K. Any lower form of its own formula is ignored. These energies put the crystal 9 meV per atom above its competing phases of other formulas, which is within the functional's error, so it is taken as level with them, which narrows the chemical potentials' range or fixes them.", "p-type limit: −0.51 eV, counted from the valence-band top into the gap, and so inside the band. Only with the Fermi level there would interstitial Zn (2+) cost nothing. In a gap this wide, the error in that edge leaves it open whether p-type doping is hindered. This is with chemical potentials, counted from the elements at 0 K, of −1.70 eV for Zn, 0.00 eV for Se and −0.26 eV for S, in equilibrium with elemental Se, solid ZnS from the Materials Project and solid ZnSe from the Materials Project.", "In that growth, with the Fermi level at the valence-band top, the formation energies, in the order in which the donors would pin it, are 1.02 eV for interstitial Zn (2+), 1.05 eV for Se on Zn (2+), 1.18 eV for the S vacancy (2+), 1.29 eV for the Se vacancy (2+), 3.66 eV for Zn on S (4+), 3.68 eV for Zn on Se (4+), 2.01 eV for S on Zn (2+), 3.72 eV for Zn on S (3+, spin 1/2), 3.75 eV for Zn on Se (3+, spin 1/2), 1.26 eV for Se on Zn (+, spin 1/2), 3.53 eV for Zn on S (2+), 3.56 eV for Zn on Se (2+), 2.01 eV for S on Zn (+, spin 1/2), 2.89 eV for the S vacancy (+, spin 1/2), 2.99 eV for the Se vacancy (+, spin 1/2), 3.20 eV for interstitial Zn (+, spin 1/2), 4.65 eV for Zn on S (+, spin 1/2) and 4.84 eV for Zn on Se (+, spin 1/2). Where a defect costs more at a greater charge, by these energies it never takes that charge with the Fermi level in the gap. Interstitial Zn (2+) has 1 S at 2.34 Å and 3 Se at 2.44 Å.", "n-type limit: −0.09 eV, counted from the conduction-band bottom into the gap, and so inside the band. Only with the Fermi level there would the Zn vacancy (2−) cost nothing. In a gap this wide, the error in that edge leaves it open whether n-type doping is hindered. This is with chemical potentials, counted from the elements at 0 K, of 0.00 eV for Zn, −1.70 eV for Se and −1.96 eV for S, in equilibrium with elemental Zn, solid ZnS from the Materials Project and solid ZnSe from the Materials Project.", "In that growth, with the Fermi level at the conduction-band bottom, the formation energies, in the order in which the acceptors would pin it, are 0.19 eV for the Zn vacancy (2−), 1.54 eV for the Se vacancy (2−), 1.63 eV for the S vacancy (2−), 4.58 eV for Zn on S (4−), 2.37 eV for Zn on S (2−), 3.72 eV for Zn on S (3−, spin 1/2), 5.00 eV for Zn on Se (4−), 2.60 eV for Zn on Se (2−), 4.02 eV for Zn on Se (3−, spin 1/2), 3.47 eV for interstitial S (2−), 1.88 eV for the Se vacancy (−, spin 1/2), 3.89 eV for interstitial Se (2−), 2.00 eV for the Zn vacancy (−, spin 1/2), 2.02 eV for the S vacancy (−, spin 1/2), 2.18 eV for Zn on S (−, spin 1/2), 2.35 eV for Zn on Se (−, spin 1/2), 4.24 eV for interstitial S (−, spin 1/2) and 4.25 eV for interstitial Se (−, spin 1/2). Where a defect costs more at a greater charge, by these energies it never takes that charge with the Fermi level in the gap. Around the Zn vacancy (2−), its 4 nearest Se (at first 2.44 Å away) move about 0.15 Å inwards.", "HSE06 often falls short in a gap this wide. DD-RSH-CAM, a hybrid whose exact exchange follows the crystal's screening in r²SCAN, puts the band edges 3.1 eV apart, by our DFT code and without spin–orbit coupling. With its edges in place of HSE06's, the same defects would give a p-type limit of −0.19 eV and an n-type limit of 0.21 eV. In our tests on four oxides and nitrides, published n-type limits lay within about 0.2 eV of DD-RSH-CAM's, and three p-type ones between the two hybrids'.", "S on Zn (4+), S on Zn (3+), Se on Zn (4+) and Se on Zn (3+) are left out, since each doesn't hold that charge here, and takes electrons from the valence band or from distant atoms. Whether a defect holds a charge was tested only in PBEsol or r²SCAN, so a state that is left out might be held with the Fermi level between r²SCAN's band edge and HSE06's. The p-type limit lies beyond r²SCAN's own band edge, so such a state could pin the Fermi level sooner. A hole or an electron in a wide orbital that is made of a band's own states is taken to move with that band's edge from r²SCAN to HSE06. The formation energies above include that change, which is 0.35 eV for the Zn vacancy (−, spin 1/2) and 0.22 eV for Zn on S (3−, spin 1/2)."]}, "run_times": {"this_property": ["Our DFT code, r²SCAN single point (8 atoms, 64 k-points): 6 s on 4 vCPUs (Intel Xeon Platinum 8488C).", "Our DFT code, HSE06 single point (8 atoms, 64 k-points): 29 s on 16 vCPUs (AMD EPYC).", "Our DFT code, r²SCAN single point with band energies (8 atoms, 121 k-points, bands at 4 k-points): 11 s on 4 vCPUs (Intel Xeon Platinum 8488C).", "Our DFT code, r²SCAN DFPT Γ-point phonons, permittivity and Born charges with their ground state (8 atoms, 100 k-points, further k-points of its own for the field's response): 3.2 min on 4 vCPUs (AMD EPYC 7R32).", "pydefect, finite-size charge corrections, 118 runs: 1 to 3 s each on 4 vCPUs, summing to 4.3 min.", "Our DFT code, r²SCAN DFPT permittivity and Born charges with their ground state (8 atoms, 100 k-points, further k-points of its own for the field's response): 20 s on 16 vCPUs (AMD EPYC).", "Our DFT code, RPA@r²SCAN dielectric matrix at one q-point with its ground state (8 atoms, 4 k-points, 732 empty bands, 150 eV screening cutoff): 11 s on 16 vCPUs (AMD EPYC).", "Our DFT code, DD-RSH-CAM single point (8 atoms, 64 k-points): 44 s on 16 vCPUs (AMD EPYC).", "Its runs, timed or not, include those on the perfect crystal, and any on an element, but not those behind its hull of competing phases."]}}